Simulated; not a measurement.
{"formula": "BiCdIrO6", "space_group": "P-31c", "property": "electric field gradients and quadrupole couplings", "method": {"name": "r²SCAN", "program": "dft", "known_error": "These runs use the DFT code's usual PAW data, as the ground state did."}, "notes": ["Spin–orbit coupling is left out, which can move the gradients at and beside Bi and Ir. In our tests it moved some heavy elements' by next to nothing, and Bi's in Bi₂Se₃ by over half.", "The gradients are those of the magnetic state, whose order, uneven filling of the orbitals or slight distortion can give a site a gradient or an asymmetry that the structure's symmetry forbids. Where it makes a site's atoms differ, the largest is given. An NQR line leaves out the hyperfine field of that order, which would split it.", "The gradient at Ir depends on how its open d shell is filled, which spin–orbit coupling, left out here, can change. In our tests on four salts of Fe with nearly degenerate d orbitals, the splittings were mostly 1.6 to 3 times too large.", "The remaining notes are on the crystal's structure and ground state.", "The ground state's two gaps alone don't show whether spin–orbit coupling has inverted the bands.", "With spin–orbit coupling a gap in r²SCAN is usually too narrow, unless the bands are inverted, so it needn't be nearer the real one than the gap without.", "The magnetic orders were compared without spin–orbit coupling, which is strong on Ir, and can change which is lowest.", "r²SCAN can choose the wrong magnetic order, or give one to a crystal that really has none."], "caution": "The crystal's structure or ground state is in some doubt; see the notes after the results.", "values": {"sites": {"Bi": {"Vzz_1e21_V_per_m2": 22.1, "asymmetry": 0.0, "Vzz_axis": "along c", "isotope": "209Bi", "quadrupole_coupling_size_MHz": 226, "highest_NQR_line_MHz": 37.6}, "Cd": {"Vzz_1e21_V_per_m2": 1.11, "asymmetry": 0.0}, "Ir": {"Vzz_1e21_V_per_m2": 4.47, "asymmetry": 0.0, "isotope": "191Ir", "quadrupole_coupling_size_MHz": 88.1, "highest_NQR_line_MHz": 44.1}, "O": {"Vzz_1e21_V_per_m2": -9.72, "asymmetry": 0.32, "isotope": "17O", "quadrupole_coupling_size_MHz": 6.02, "highest_NQR_line_MHz": 1.77}}}, "structure": {"cell": {"a": 5.466, "c": 9.178}, "sites": [["Bi", "2c", "1/3", "2/3", 0.25], ["Cd", "2b", 0, 0, 0], ["Ir", "2d", "2/3", "1/3", 0.25], ["O", "12i", 0.0348, 0.3752, 0.6341]], "relaxed_in": "r²SCAN", "starting_structure": "a calculated one from the Alexandria database"}, "ground_state": {"method": "r²SCAN", "program": "dft", "energy_above_hull_meV_per_atom": 36, "magnetic_order": "antiferromagnetic"}, "notes_on_the_results": {"notes": ["The gradients are for atoms at rest. Vzz is the tensor's principal value of largest size. A coupling is the size of eQVzz/h, for the isotope's tabulated quadrupole moment Q (Stone, IAEA, INDC(NDS)-0833, 2021, and for Bi arXiv:2503.19488).", "By Löwdin's projections in the DFT code, Bi's p orbital along the axis of Vzz holds 0.51 electrons, and the two across it 0.55 each on average. These counts move charge from anions to cations, so they compare only between sites with like neighbours, and to about 0.03 electron. In our tests an imbalance of under 0.2 electron followed the gradient poorly.", "The gradient at Ir is less sure than the known error says.", "The remaining notes are on the crystal's structure and ground state.", "Without a U, the gap in r²SCAN of a compound with moments on an open d shell can be several times too narrow."]}, "run_times": {"this_property": ["r²SCAN single point with electric field gradients (18 atoms, 196 k-points, spin-polarised): 75 s on 4 vCPUs (Intel Xeon).", "r²SCAN single point (18 atoms, 196 k-points, spin-polarised): 33 s on 16 vCPUs (Intel Xeon).", "Together these used 14 vCPU-minutes."]}}